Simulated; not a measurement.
{"formula": "InBO3", "space_group": "R-3c", "property": "Seebeck coefficient against doping and temperature", "of": {"carriers": "electrons"}, "method": {"name": "Boltzmann equation at a constant relaxation time, on r²SCAN's bands with spin–orbit coupling", "program": "The DFT code and BoltzTraP2 26.3.1"}, "notes": ["BoltzTraP2 interpolated the bands from 233 k-points that symmetry leaves distinct, and misses further points near the edges by about 1 meV.", "Each mass is that of one parabolic band with as many electrons and the same conductivity or Seebeck coefficient.", "The values without an axis are for grains of all orientations side by side.", "While one sign of carrier conducts, the coefficient depends on how the relaxation time changes with energy, and not on its length. The second set of values has scattering in proportion to the density of states, which in doped crystals missed measurements by more, nearly always falling short, and sometimes had the wrong sign.", "The highest power factor is sought among the dopings of 10¹⁷ to 10²¹ per cm³ that give the coefficient the carriers' own sign, and leave the Fermi level within 0.5 eV of the gap.", "Doping only moves the Fermi level in the static crystal's bands, which is crude at 10²¹ per cm³. Phonon drag and polarons are left out, and whether the crystal can be so doped or so heated isn't calculated.", "The remaining notes are on the crystal's structure and ground state.", "The gap in r²SCAN is typically 20 to 30% too narrow, by our tests."], "caution": "Some of these results are doubtful; see the notes after them.", "values": {"net_doping_per_cm3": [1e+18, 1e+19, 1e+20, 1e+21], "seebeck_coefficient_microvolt_per_K": {"300 K": [-393, -203, -63, null], "600 K": [-483, -288, -116, null], "900 K": [-537, -340, -158, null]}, "seebeck_coefficient_with_scattering_by_density_of_states_microvolt_per_K": {"300 K": [-344, -161, -40, null], "600 K": [-434, -241, -81, null], "900 K": [-487, -291, -115, null]}, "seebeck_coefficient_by_axis_microvolt_per_K": {"a": {"300 K": [-393, -203, -63, null], "600 K": [-483, -288, -116, null], "900 K": [-536, -340, -157, null]}, "c": {"300 K": [-394, -204, -64, null], "600 K": [-484, -289, -118, null], "900 K": [-538, -342, -159, null]}}, "conductivity_over_relaxation_time_1e18_per_ohm_m_s": {"300 K": [0.062, 0.62, 5.9, null], "600 K": [0.06, 0.6, 5.8, null], "900 K": [0.059, 0.59, 5.7, null]}, "conductivity_over_relaxation_time_by_axis_1e18_per_ohm_m_s": {"a": {"300 K": [0.071, 0.71, 6.7, null], "600 K": [0.069, 0.69, 6.6, null], "900 K": [0.067, 0.67, 6.5, null]}, "c": {"300 K": [0.044, 0.44, 4.2, null], "600 K": [0.043, 0.43, 4.2, null], "900 K": [0.042, 0.42, 4.1, null]}}, "fermi_level_above_the_conduction_band_bottom_eV": {"300 K": [-0.05, 0.02, 0.16, null], "600 K": [-0.16, -0.03, 0.15, null], "900 K": [-0.29, -0.11, 0.13, null]}, "conductivity_mass_in_electron_masses": {"300 K": [0.45, 0.46, 0.48, null], "600 K": [0.47, 0.47, 0.49, null], "900 K": [0.48, 0.48, 0.5, null]}, "seebeck_mass_in_electron_masses": {"300 K": [0.46, 0.46, 0.46, null], "600 K": [0.46, 0.46, 0.47, null], "900 K": [0.47, 0.47, 0.47, null]}, "highest_power_factor_over_relaxation_time_1e10_W_per_m_K2_s": {"300 K": 2.9, "600 K": 8.0, "900 K": 14}, "doping_at_that_power_factor_per_cm3": {"300 K": 3e+19, "600 K": 7e+19, "900 K": 1e+20}, "seebeck_coefficient_at_that_power_factor_microvolt_per_K": {"300 K": -129, "600 K": -136, "900 K": -134}, "gap_of_these_bands_eV": 3.58}, "structure": {"cell": {"a": 4.841, "c": 15.511}, "sites": [["In", "6b", 0, 0, 0], ["B", "6a", 0, 0, 0.25], ["O", "18e", 0.2844, 0, 0.25]], "relaxed_in": "r²SCAN", "starting_structure": "a measured one from the Crystallography Open Database"}, "ground_state": {"method": "r²SCAN", "program": "dft", "energy_above_hull_meV_per_atom": 0, "magnetic_order": "none"}, "notes_on_the_results": {"notes": ["The bands have a gap of 3.58 eV, against a gap of 3.58 eV without spin–orbit coupling.", "Within 0.3 eV of their bottom, the conduction bands have minima at Γ (one valley).", "A null Seebeck coefficient at one doping is where the Fermi level would lie over 0.5 eV beyond the gap, which wasn't calculated."], "on_the_method": {"known_error": "In our only tests with gaps over 1 eV in r²SCAN, on three oxides and TiCoSb, whose gaps reach 2.2 eV, it fell short of all 14 measured coefficients, typically by a third."}}, "run_times": {"this_property": ["r²SCAN+SOC single point with band energies, 3 runs (10 atoms, 108 k-points): from 10 s (bands at 49 k-points) to 52 s (bands at 186 k-points) on 4 vCPUs, summing to 76 s.", "BoltzTraP2, band interpolation and Boltzmann transport (10 atoms, 6 bands, 233 irreducible k-points): 7 s on 4 vCPUs (AMD EPYC).", "BoltzTraP2, band interpolation and search for valleys (10 atoms, 6 bands, 233 irreducible k-points): 3 s on 4 vCPUs (Intel Xeon).", "Together these used 5.7 vCPU-minutes."]}}